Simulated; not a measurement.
{"formula": "ZnAl2O4", "space_group": "Fd-3m", "property": "the band gap in LAK, TASK, mTASK or HLE17, semilocal stand-ins for a hybrid", "method": {"name": "a meta-GGA made for gaps, starting from the crystal as relaxed in r²SCAN", "program": "VASP 6.6.1", "settings": {"functional": "TASK"}, "run_in": "TASK", "in_general": "Each meta-GGA is self-consistent on the ground state's structure and magnetic order, without spin–orbit coupling. In our tests against measured gaps, mean errors for s–p semiconductors and wide-gap insulators were: TASK +0.1 and −0.5 eV, mTASK +0.4 and +0.5, LAK −0.2 and −2.4, HLE17 −0.3 and −1.7, and r²SCAN −0.6 and −2.5. All were low for oxides with empty d shells, and TASK averaged −0.7 in oxides and fluorides. VASP gives the levels, and our own scripts find the band edges. Any check in GPAW calls Libxc through a wrapper of our own for LAK and HLE17, and makes some of its PAW files afresh."}, "values": {"band_gap_in_TASK_in_eV": 5.94, "excess_of_the_least_direct_gap_over_the_band_gap_in_TASK_in_eV": 0}, "structure": {"origin_choice": 2, "cell": {"a": 8.079}, "sites": [["Zn", "8a", 0.125, 0.125, 0.125], ["Al", "16d", 0.5, 0.5, 0.5], ["O", "32e", 0.2641, 0.2641, 0.2641]], "relaxed_in": "r²SCAN", "starting_structure": "a measured one from the Crystallography Open Database"}, "notes_on_the_results": {"notes": ["Band gap in TASK, by VASP, on the structure that r²SCAN gave: 5.94 eV, direct, at Γ.", "Band gap in r²SCAN itself, by our DFT code in the ground state: 4.77 eV, direct, at Γ."]}, "run_times": {"this_calculation": ["VASP, TASK ground state and band-edge search (14 atoms, 4×4×4 k-mesh): 75 s on 16 vCPUs (Intel Xeon)."]}}